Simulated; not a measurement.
{"formula": "YTiO3", "space_group": "Pnma", "property": "the optical frequencies, with the atoms that move in each", "method": {"name": "lattice dynamics at Γ, starting from the crystal as relaxed in PBEsol", "program": "our DFT code", "run_in": "PBEsol", "as_run": ["Our DFT code calculated the vibrations at Γ by perturbation theory in PBEsol, for the relaxed crystal, in its magnetic order."], "in_general": "The harmonic frequencies at the zone centre of the primitive cell are calculated in the ground state's own method and magnetic order, for a metal or an insulator. They leave out the longitudinal shift, anharmonicity and the rest of the zone, so they can't show that a crystal is stable. Against 15 or more crystals' measurements, r²SCAN's and HSE06's highest frequency was typically 2 or 3% off, more if soft. Our DFT code gives the force constants, or VASP the forces on displaced atoms, from which our own scripts take them. The scripts impose the crystal's symmetry and the acoustic sum rule, and find the modes.", "caveats": ["The ground state's runs didn't search the filling of the open d or f shell, so a state of lower energy, perhaps with a gap, may have been missed."]}, "notes": ["Our DFT code calculated the vibrations at Γ by perturbation theory in PBEsol, for the relaxed crystal, in its magnetic order."], "structure": {"cell": {"a": 5.649, "b": 7.576, "c": 5.264}, "sites": [["Y", "4c", 0.073, 0.25, 0.4776], ["Ti", "4a", 0, 0, 0], ["O", "4c", 0.4548, 0.25, 0.6206], ["O", "8d", 0.198, 0.5573, 0.6899]], "relaxed_in": "PBEsol", "starting_structure": "a measured one from the Crystallography Open Database"}, "values": {"lowest_optical_vibration_at_Γ_in_cm⁻¹": 90, "highest_vibration_at_Γ_without_the_longitudinal_shift_in_cm⁻¹": 542}, "notes_on_the_results": {"notes": ["Optical vibrations at Γ in cm⁻¹, each with the element that has the largest share of its kinetic energy: 90 (66% Y), 131 (92% Y), 135 (76% Y), 142 (92% Y), 144 (70% Y), 148 (74% Y), 155 (94% Y), 164 (80% Y), 167 (51% O), 169 (41% Ti), 187 (73% Ti), 191 (44% Y), 204 (96% Y), 223 (37% Y), 227 (85% Ti), 238 (65% Ti), 254 (79% O), 266 (79% O), 272 (64% O), 278 (86% O), 285 (54% O), 298 (74% Ti), 305 (96% O), 310 (99% O), 311 (94% O), 312 (77% O), 321 (73% Ti), 331 (67% Ti), 337 (94% O), 338 (93% O), 339 (68% O), 345 (68% Ti), 353 (79% Ti), 355 (57% O), 357 (71% O), 383 (83% O), 398 (99% O), 400 (74% Ti), 419 (100% O), 423 (90% O), 431 (97% O), 461 (98% O), 466 (100% O), 474 (100% O), 475 (88% O), 486 (97% O), 487 (100% O), 488 (88% O), 490 (76% O), 496 (100% O), 509 (99% O), 511 (91% O), 511 (88% O), 516 (93% O), 521 (92% O), 533 (100% O), 542 (99% O).", "Each element's frequency in cm⁻¹, if one of its atoms moved in every primitive cell, all in step, with the other atoms held, as a root mean square over sites and directions: Y 183, Ti 303 and O 403. The root mean square of all the frequencies at Γ, with the three acoustic ones as zero, is 350 cm⁻¹."]}, "run_times": {"this_calculation": ["Our DFT code, PBEsol DFPT Γ-point phonons with their ground state (20 atoms, 420 k-points, spin-polarised): 58 min on 16 vCPUs (AMD EPYC)."]}}